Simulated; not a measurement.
{"formula": "Cu2HgSiSeS3", "space_group": "Cm", "property": "elastic stiffness", "method": {"name": "r²SCAN, from the stresses under strains of about 1% with the atoms relaxed, at 0 K", "program": "dft", "known_error": "In our tests of r²SCAN on semiconductors and insulators without moments, the bulk modulus was typically 6% from the measured one (167 crystals), and the shear modulus 4%, mostly too high (57)."}, "notes": ["The constants are the independent ones, in Voigt's notation, with x along a and y in the plane of a and b.", "The first three moduli are a polycrystal's, as Hill's means of Reuss's and Voigt's bounds, and they give the sound speeds and the Debye temperature. The hydrostatic bulk modulus is a single crystal's, in the limit of zero pressure. The minimum conductivity is Cahill's estimate of what vibrations alone would carry in the same solid fully disordered, at high temperature, and isn't the crystal's.", "An elastically stable crystal can still have unstable vibrations.", "The values leave out spin–orbit coupling.", "The remaining notes are on the crystal's structure and ground state.", "r²SCAN puts Cu's and Ag's filled d levels too high, so such a compound's gap is typically 0.6 to 1.1 eV too narrow, and can close."], "structure": {"cell": {"a": 7.843, "b": 7.825, "c": 6.487, "beta": 126.53}, "sites": [["Cu", "4b", 0, 0.2352, 0], ["Hg", "2a", 0.4923, 0, 0.488], ["Si", "2a", 0.9786, 0, 0.4771], ["Se", "2a", 0.3418, 0, 0.7573], ["S", "2a", 0.8973, 0, 0.7409], ["S", "4b", 0.3579, 0.2832, 0.2236]], "relaxed_in": "r²SCAN", "starting_structure": "a calculated one from the Open Quantum Materials Database"}, "values": {"bulk_modulus_GPa": 76.2, "shear_modulus_GPa": 28.9, "young_modulus_GPa": 76.9, "poisson_ratio": 0.33, "elastically_stable": true, "elastic_constants_GPa": {"C11": 135, "C12": 40.8, "C13": 62.6, "C22": 121, "C23": 64.5, "C33": 95.4, "C44": 38.2, "C55": 37.4, "C66": 18.6, "C15": -1.3, "C25": -0.1, "C35": -0.8, "C46": -0.5}, "density_g_per_cm3": 5.51, "hydrostatic_bulk_modulus_GPa": 76.0, "bulk_modulus_bounds_GPa": [76.0, 76.4], "shear_modulus_bounds_GPa": [26.6, 31.1], "universal_anisotropy_index": 0.84, "bulk_over_shear_modulus": 2.64, "young_moduli_along_x_y_z_GPa": [94.2, 77.2, 47.2], "linear_compressibilities_along_x_y_z_per_TPa": [3.72, 4.27, 5.16], "longitudinal_sound_speed_km_per_s": 4.56, "transverse_sound_speed_km_per_s": 2.29, "mean_sound_speed_km_per_s": 2.57, "debye_temperature_K": 282, "minimum_lattice_thermal_conductivity_W_per_m_K": 0.69}, "ground_state": {"method": "r²SCAN", "program": "dft", "energy_above_hull_meV_per_atom": 30, "magnetic_order": "none"}, "run_times": {"this_property": ["r²SCAN relaxation in a fixed cell for the elastic constants, 9 runs (8 atoms, 320 k-points): from 19 s (3 steps) to 44 s (5 steps) on 16 vCPUs (AMD EPYC), summing to 5.0 min.", "r²SCAN single point for the elastic constants (8 atoms, 320 k-points): 25 s on 4 vCPUs (AMD EPYC).", "Together these used 81 vCPU-minutes."]}}